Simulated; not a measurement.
{"formula": "Rb6NbP4", "space_group": "P6_3mc", "property": "magnetic ground state among collinear orders", "method": {"name": "r²SCAN+rVV10", "program": "dft", "known_error": "On metals with no moment on V to Ni or in an f shell in our tests, it told rightly whether a magnet has a net moment or is an antiferromagnet in 4 of 7, gave moments to 7 of 18 that have no magnetic order, and made weak magnets' moments several times too large. Its competing phases and elements may have used any of our builds. Put on one zero, their energies agreed within 0.13 meV per atom in nine of ten, but about one magnetic run in fifty ended in another state."}, "notes": ["The moments are spins alone, and a site's is that within a sphere whose radius is about 0.4 of its atom's shortest bond.", "A label such as P1 counts that element's sites, in the structure's order.", "r²SCAN+rVV10 can give a metal moments that are too large, or that the real one lacks, and can choose the wrong order."], "caution": "Some of these results are doubtful; see the notes after them.", "structure": {"cell": {"a": 10.453, "c": 8.319}, "sites": [["Rb", "6c", 0.1447, 0.8553, 0], ["Rb", "6c", 0.4668, 0.5332, 0.3117], ["Nb", "2b", "1/3", "2/3", 0.7058], ["P", "2b", "1/3", "2/3", 0.9926], ["P", "6c", 0.2067, 0.7933, 0.6158]], "relaxed_in": "r²SCAN+rVV10", "starting_structure": "a calculated one from the Alexandria database"}, "values": {"magnetic_order": "ferromagnetic", "kind_of_order_is_decided_in_this_method": false, "net_moment_μB_per_formula_unit": 1.0, "magnetisation_T": 0.029, "site_moments_μB": {"Nb": -0.09, "P1": 0.11, "P2": 0.13}, "spin_polarisation_at_fermi_level_percent": -99, "whole_band_gap_of_the_insulating_spin_eV": 1.27, "list_of_orders": [{"order": "parallel spins", "energy_meV_per_magnetic_atom": 0}, {"order": "no moments", "energy_meV_per_magnetic_atom": 45}]}, "ground_state": {"method": "r²SCAN+rVV10", "program": "dft", "energy_above_hull_meV_per_atom": 34}, "notes_on_the_results": {"notes": ["A rougher run with slight opposed spins ended close enough in energy to parallel spins that those may not be the lowest, so the kind of order isn't decided.", "By their coarse meshes of k-points, the list's energies can be several meV off.", "The polarisation is averaged over about 0.1 eV, and is negative since it favours the minority spin.", "This is the lowest state found from nine collinear starts. The list's distances and energies, per Nb, are from rougher runs with fewer k-points, on the structure relaxed from parallel spins. With the two compared states relaxed and with the full k-points, the best other state lies 44 meV per Nb higher. Most of the moment lies outside the spheres of the atoms that count as magnetic, so these energies aren't couplings between those atoms' spins. One rougher run, whose opposed spins are slight within the atomic spheres, ended 12.0 meV per Nb above parallel spins, and isn't counted among the other states. So parallel spins may lead by less or not at all.", "The ground state's Fermi level lies about 0.2 eV below a gap of about 0.9 eV, with 2 holes between them for every 22 atoms. It is a half-metal, with its gap in the majority spin."]}}